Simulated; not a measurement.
{"formula": "Ag3PO4", "space_group": "P-43n", "property": "the gap in a hybrid whose share of exact exchange follows the crystal's screening", "method": {"name": "a dielectric-dependent hybrid, starting from the crystal as relaxed in r²SCAN", "program": "dft", "run_in": "DD-r²SCANH with spin–orbit coupling", "in_general": "DD-r²SCANH is r²SCAN with a share 1/ε∞ of exact exchange at every range. Elements beyond Ni bring spin–orbit coupling, except beside some lanthanides. Zero-point motion, narrowing wide gaps by up to 1 eV, is omitted. Allowing for both, over 39 solids (Riemelmoser et al., 2026, Nat. Commun. 17, 8323) its mean error was 0.1 eV for gaps under 4.5 eV and 0.4 above. HSE06 rivals it only below 2 eV. The DFT code gives the permittivity and the levels, and our own scripts find the band edges among them.", "caveats": ["This hybrid has no fitted number, but its authors chose r²SCAN as its base by agreement with measured band gaps, and this crystal may have been among those compared."]}, "notes": ["The DFT code calculated the crystal as relaxed in r²SCAN, with no atom moved, in the dielectric-dependent hybrid DD-r²SCANH, which here is r²SCAN with 24.4% exact exchange at every range.", "That share is the inverse of the electronic permittivity, which by perturbation theory in r²SCAN is 4.10."], "structure": {"cell": {"a": 6.019}, "sites": [["Ag", "6c", 0.25, 0.5, 0], ["P", "2a", 0, 0, 0], ["O", "8e", 0.1488, 0.1488, 0.1488]], "relaxed_in": "r²SCAN", "starting_structure": "a measured one from the Crystallography Open Database"}, "values": {"band_gap_by_DD-r²SCANH_in_eV": 2.73, "excess_of_the_least_direct_gap_over_the_band_gap_by_DD-r²SCANH_in_eV": 0.13, "electronic_permittivity_by_r²SCAN": 4.1}, "notes_on_the_results": {"notes": ["Band gap in DD-r²SCANH, with spin–orbit coupling: 2.73 eV, indirect, from M to Γ. The least direct gap is 2.86 eV, at Γ. Without the coupling the band gap is 2.74 eV."]}, "run_times": {"this_calculation": ["r²SCAN DFPT permittivity and Born charges with their ground state (16 atoms, 256 k-points, further k-points of its own for the field's response): 5 s on one H100 GPU.", "r²SCAN-based global hybrid single point (16 atoms, 5×5×5 k-mesh): 20 s on 16 vCPUs (AMD EPYC).", "r²SCAN-based global hybrid single point with band energies (16 atoms, 5×5×5 k-mesh, bands at 2 k-points): 2.3 min on 16 vCPUs (Intel Xeon).", "r²SCAN+SOC single point with band energies (16 atoms, 54 k-points, with a search for the band edges over many further k-points): 27 s on 4 vCPUs (AMD EPYC 9R45).", "r²SCAN-based global hybrid+SOC single point with band energies (16 atoms, 5×5×5 k-mesh, bands at 1 k-point): 15 min on 32 vCPUs (Intel Xeon).", "Together these used 8.7 vCPU-hours and 5 s of an H100."]}}